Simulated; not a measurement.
{"formula": "ScGaSn2", "space_group": "P4/mmm", "property": "plasma frequency and Fermi velocity", "method": {"name": "r²SCAN", "program": "The DFT code and BoltzTraP2 26.3.1", "known_error": "In our tests on 28 metals, its plasma frequencies missed the measured ones by 13% in the median and were mostly too high, most of all in the magnets Fe and FeSn, at 1.7 and 2.6 times the measured."}, "notes": ["BoltzTraP2 interpolated the bands from 3720 irreducible k-points. The sums over the Fermi surface are at 300 K, without spin–orbit coupling. The plasma frequency is Drude's, unscreened. All electrons are taken to have one mean free path λ, which isn't calculated. Correlations that make electrons heavier are left out.", "The remaining notes are on the crystal's structure and ground state.", "r²SCAN puts grey tin, the reference for Sn, about 0.1 eV per atom too far below white tin, the metal (against the real difference in Mehl et al., arXiv:2010.07168). So a metal's formation energy can be about 0.1 eV too high for each Sn atom, as our fit to measured intermetallics also finds, with a wide scatter. That changes its energy above the hull only where elemental Sn is a competing phase."], "structure": {"cell": {"a": 4.406, "c": 4.53}, "sites": [["Sc", "1a", 0, 0, 0], ["Ga", "1c", 0.5, 0.5, 0], ["Sn", "2e", 0, 0.5, 0.5]], "relaxed_in": "r²SCAN", "starting_structure": "a calculated one from the Alexandria database"}, "values": {"plasma_frequency_eV": 6.41, "rms_fermi_velocity_1e5_m_per_s": 9.25, "resistivity_times_mean_free_path_1e-16_ohm_m2": 11.8, "lowest_plasma_frequency_eV": 5.43, "highest_plasma_frequency_eV": 6.85, "resistivity_times_mean_free_path_along_best_axis_1e-16_ohm_m2": 10.5, "resistivity_times_mean_free_path_along_worst_axis_1e-16_ohm_m2": 15.6}, "ground_state": {"method": "r²SCAN", "program": "dft", "energy_above_hull_meV_per_atom": 123, "magnetic_order": "none"}, "notes_on_the_results": {"notes": ["The plasma frequency is 6.85 eV in the ab plane and 5.43 along c, with a root mean square of 6.41. On their own k-mesh, these sums have 0.40 states per eV and atom at the Fermi level.", "The resistivity times λ is 10.5 × 10⁻¹⁶ Ω m² in the ab plane and 15.6 along c, with a harmonic mean of 11.8."]}, "run_times": {"this_property": ["r²SCAN single point with band energies, 7 runs (4 atoms, 490 k-points): from 8 s (bands at 90 k-points) to 13 s (bands at 320 k-points) on 4 vCPUs (AMD EPYC), summing to 74 s.", "r²SCAN single point with band energies, 2 runs (4 atoms, 490 k-points): 8 s (bands at 1,386 k-points) and 15 s (bands at 3,720 k-points) on 16 vCPUs (AMD EPYC).", "BoltzTraP2, band interpolation and Boltzmann transport, 4 runs (4 atoms, 3 bands): from 8 s (90 irreducible k-points) to 20 s (1,386 irreducible k-points) on 4 vCPUs (Intel Xeon), summing to 46 s.", "BoltzTraP2, band interpolation and Boltzmann transport (4 atoms, 3 bands, 3,720 irreducible k-points): 71 s on 32 vCPUs (AMD EPYC).", "Together these used 52 vCPU-minutes."]}}